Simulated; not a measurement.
{"formula": "FrAlO2", "space_group": "Fd-3m", "property": "refractive index and optical absorption", "method": {"name": "r²SCAN by independent particles, moved to HSE06's gap, without excitons, local fields, phonons or spin–orbit coupling", "program": "dft", "known_error": "In our tests on 54 crystals with direct gaps over 1.2 eV, it missed the refractive index measured below the gap by 3% on average, while Abbe numbers were about a quarter too high, and absorption near the edge was often only half the measured."}, "notes": ["The remaining notes are on the crystal's structure and ground state.", "Nearly all the compounds of Fr from which the hull is built are copies of like elements' compounds, so a missing competing phase is likelier than usual.", "The gap in r²SCAN is typically 20 to 30% too narrow, by our tests."], "values": {"refractive_index_at_long_wavelengths": 1.8, "electronic_permittivity": 3.24, "refractive_index_at_589_nm": 1.82, "abbe_number": 52, "onset_of_direct_absorption_at_1_per_μm_eV": 6.49, "onset_above_band_gap_eV": 0.87, "onset_of_direct_absorption_at_10_per_μm_eV": 7.05, "direct_absorption_at_589_nm_per_μm": 0, "efficiency_of_an_ideal_solar_cell_0.5_μm_thick_by_direct_absorption_percent": 0.0}, "structure": {"origin_choice": 2, "cell": {"a": 8.198}, "sites": [["Fr", "8a", 0.125, 0.125, 0.125], ["Al", "8b", 0.375, 0.375, 0.375], ["O", "16d", 0.5, 0.5, 0.5]], "relaxed_in": "r²SCAN", "starting_structure": "a guess, made by putting other elements into another crystal's structure, with its cell estimated from like compounds, by learned potentials and a fit to DFT's volumes"}, "ground_state": {"method": "r²SCAN", "program": "dft", "energy_above_hull_meV_per_atom": 0, "magnetic_order": "none"}, "notes_on_the_results": {"notes": ["Every transition is moved up by 0.74 eV, which makes the least direct gap 5.64 eV, as in HSE06. That is also its band gap, to within 0.02 eV.", "The transition across r²SCAN's least direct gap, at Γ, is forbidden or nearly so: its Kane energy 2|p|²/m is under 0.01 eV. The first transition at that point whose mean Kane energy is 1 eV or more lies 0.84 eV higher.", "Direct absorption that is under 1 per μm, but can still matter in a thick piece, begins at the least direct gap of 5.64 eV.", "Up to 13 eV, the mean ε₂, smoothed by 0.1 eV, has peaks of 4.3 at 8.4 eV, 2.5 at 10.1 eV and 2.6 at 11.0 eV.", "The onsets share the error of HSE06's gap. In our tests on crystals other than halides to which it gave 4 to 6 eV, HSE06 missed 14 measured band gaps by 0.4 eV on average, nearly always too narrow, and 28 edges of absorption by as much, either way."]}, "run_times": {"this_property": ["HSE06 single point (8 atoms, 4×4×4 k-mesh): 11 s on 16 vCPUs (Intel Xeon).", "r²SCAN single point with independent-particle optics, 2 runs (8 atoms, 5×5×5 k-mesh): 5 s (1 k-point for the optics, 18 empty bands) and 77 s (29 empty bands, k·p interpolation between the k-points) on 4 vCPUs (Intel Xeon).", "Together these used 8.4 vCPU-minutes."]}}